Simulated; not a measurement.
{"material": "amorphous SiO₂/largely crystalline HfO₂ with an oxide layer of 75% C and 25% La", "family": "dipole layers between amorphous silica and largely crystalline hafnia", "design": {"dopant": "La", "codopant": "C", "share": 75}, "added_cations_1e14_per_cm2": {"C": 5.44, "La": 1.81}, "method": "Learned potentials made this structure. NEP89 quenched the two films, and PET-MAD relaxed them, and then, with every mass set to 25 u, melted the middle of the stack at 5000 K, held it at 3200 K for 4.5 ps, cooled it to 1400 K in 9 ps and then to 100 K, and relaxed it. r²SCAN at 500 eV (PAW, Γ point, dipole correction) then relaxed it for up to 12 steps, towards 0.12 eV/Å. Atoms tagged 0 stayed where the potentials put them, and those tagged 2 moved as one body. The undoped stacks' and crystalline oxides' values were calculated beforehand in the DFT code, with the same PAW files. A threshold shift is the vacuum step of a blank, which is the same stack with a layer of HfO₂, less this stack's. In trials with C alone, no chain of bonds joined the silica to the hafnia in 12 of 16 cells. The shift of such a cell is that of two separate faces with the oxide between them, and not of a bonded gate stack. About half of the carbon was free CO₂.", "check_against_measurements": "This method missed its check: for six elements, differences between mean shifts were 0.32 V off, where 0.25 was allowed and predicting no change gives 0.44. That supports a large change's direction, and not its size. The other quantities are unchecked.", "limits": "There is no silicon channel, gate metal or fixed charge, and the layer was put at the interface by hand. The potentials have no explicit long-range electrostatics. PET-MAD's energies favour large dipoles more than r²SCAN's do, so it probably exaggerates differences between layers. The slab's free faces can set its gap. The melt's height is fixed by an assumed volume for each oxide, which the added thickness mostly repeats.", "note": "This is one small glass. Its step scatters from glass to glass by 0.6 to 1.2 V, depending on the layer, so only the mean of many is a prediction. A state's shares are as the DFT code divides it among the atoms, and another division would give other shares.", "zero_of_the_shifts": "The blank only adds HfO₂ to HfO₂, which should shift nothing, yet its vacuum step lies 0.26 ± 0.05 V from that of the stack with no layer, for an unknown cause. So the zero of these shifts is unsure by about that much, and those from the blank were mostly more negative than the measured ones.", "r2SCAN": {"vacuum_step_hafnia_less_silica_eV": 0.117, "slab_gap_eV": 4.229, "highest_filled_state_shares": {"Si": 0.0, "O": 0.95, "Hf": 0.05, "C": 0.0, "La": 0.0}, "lowest_empty_state_shares": {"Si": 0.22, "O": 0.74, "Hf": 0.01, "C": 0.02, "La": 0.0}, "threshold_shift_V": -2.259, "largest_force_left_eV_per_angstrom": 0.092, "dopants": {"C": {"effective_coordination_number": 2.36, "oxygen_bond_angstrom": 1.216, "share_of_its_oxygens_on_Si": 0.27, "share_of_its_oxygens_on_Hf": 0.2}, "La": {"effective_coordination_number": 4.91, "oxygen_bond_angstrom": 2.372, "share_of_its_oxygens_on_Si": 0.08, "share_of_its_oxygens_on_Hf": 0.75}}, "Si_O_Si_bridges": 45, "oxygens_on_one_Si": 6, "O_O_bonds": 0}, "structure_from_the_learned_potentials": {"cell_angstrom": [10.5, 10.5, 30.0], "elements": "Si Si O O O Si O Si Si O O Si O O Si O O O O O O Si O O Si Si Si Si O O O Si O O O O Si O Si O O O O O Si O O O Si O O Si O Si O O Si O O O Si O Si O O O O O Si O Si O Hf O Hf O O O O O O O O O Hf Hf Hf Hf O O O O O O O Hf Hf Hf O O O O O Hf Hf O O O O Hf O Hf O O O Hf O Hf Hf O Hf O O Hf O O O O Hf Hf Hf O Hf O O O O O Hf O Hf O O O O C O C O O La O C O C O La O C O O O O O O O C", "tags": "11010011101110000100101101000010011000100000001101111100010111110011101111111111112121212122211211222122222122221212212212121221212111212111122211111111111111111111111", "positions_angstrom": [[1.597, 5.643, 11.483], [5.745, 7.527, 9.436], [6.332, 1.3, 5.13], [4.758, 4.085, 11.751], [5.314, 8.679, 8.337], [4.929, 1.329, 5.983], [2.418, 10.092, 11.302], [8.033, 2.727, 9.982], [0.849, 10.497, 11.293], [9.841, 3.925, 6.857], [6.627, 2.571, 10.765], [8.823, 10.375, 9.845], [0.925, 4.181, 11.424], [1.359, 10.039, 5.376], [8.41, 9.022, 7.324], [3.289, 8.158, 5.556], [5.456, 6.79, 6.353], [6.149, 2.548, 13.41], [3.045, 9.826, 7.569], [9.927, 9.384, 6.895], [4.532, 6.582, 9.943], [8.284, 3.799, 7.318], [10.427, 10.204, 9.976], [3.643, 6.734, 16.175], [10.483, 0.13, 6.021], [10.227, 7.98, 12.724], [7.74, 1.018, 5.904], [6.879, 6.454, 7.047], [4.402, 2.863, 6.063], [0.426, 1.409, 6.892], [9.256, 3.015, 10.977], [3.821, 6.833, 6.336], [3.861, 0.31, 5.293], [5.512, 2.319, 16.051], [8.8, 2.184, 16.851], [8.003, 7.577, 6.719], [0.567, 2.962, 7.283], [3.082, 6.84, 7.814], [0.331, 2.946, 10.561], [7.867, 2.301, 6.89], [8.279, 9.181, 8.916], [9.19, 0.723, 5.15], [6.716, 6.516, 8.667], [3.444, 5.372, 5.709], [4.472, 10.071, 8.342], [1.948, 3.514, 6.708], [4.123, 5.113, 19.175], [4.476, 10.486, 9.879], [2.856, 9.693, 5.939], [0.664, 6.876, 11.934], [8.379, 1.308, 9.267], [3.443, 5.831, 9.005], [6.408, 8.103, 10.772], [5.45, 3.192, 14.737], [8.104, 3.951, 8.91], [0.556, 2.949, 8.901], [3.469, 4.04, 6.659], [0.233, 9.524, 12.427], [7.447, 10.14, 6.686], [2.38, 9.305, 17.132], [5.508, 2.648, 11.904], [0.909, 1.621, 11.319], [4.12, 4.862, 13.015], [2.795, 5.626, 12.61], [3.98, 4.497, 8.164], [5.157, 0.792, 7.517], [2.163, 5.733, 9.967], [8.018, 10.192, 11.247], [3.938, 0.055, 11.375], [7.414, 4.981, 6.622], [7.497, 8.743, 11.735], [8.745, 7.79, 11.998], [7.636, 6.521, 20.674], [0.763, 7.77, 19.236], [7.608, 1.394, 20.792], [2.408, 5.327, 21.086], [5.857, 5.382, 21.089], [0.895, 2.516, 19.148], [2.379, 0.121, 21.042], [9.354, 2.558, 21.117], [9.394, 8.995, 17.331], [9.361, 5.407, 20.701], [2.387, 9.569, 24.862], [5.824, 7.902, 21.18], [2.384, 2.885, 23.336], [2.435, 3.896, 19.626], [5.884, 8.134, 23.342], [9.578, 8.947, 19.265], [4.135, 6.73, 22.856], [4.091, 7.844, 19.213], [9.386, 9.565, 24.867], [7.634, 9.252, 23.049], [2.384, 1.508, 24.809], [9.431, 7.878, 21.171], [7.6, 8.018, 19.284], [4.137, 0.219, 24.434], [2.389, 9.15, 19.604], [5.762, 4.0, 19.636], [2.385, 6.759, 24.812], [0.635, 9.252, 23.046], [0.638, 6.731, 22.855], [0.72, 10.275, 19.23], [0.635, 4.002, 23.044], [5.885, 2.885, 23.336], [7.636, 0.218, 24.435], [2.382, 4.317, 24.863], [7.633, 6.732, 22.856], [5.627, 7.658, 16.932], [4.134, 1.481, 22.852], [7.635, 5.468, 24.435], [0.637, 1.48, 22.851], [9.385, 2.884, 23.336], [7.344, 5.114, 19.049], [5.886, 4.313, 24.865], [5.883, 2.673, 21.225], [4.134, 5.469, 24.437], [7.636, 1.48, 22.852], [5.751, 9.074, 19.405], [0.636, 5.468, 24.434], [9.385, 6.755, 24.809], [0.613, 1.249, 20.635], [4.135, 4.003, 23.048], [2.425, 7.888, 21.22], [9.385, 8.134, 23.34], [2.39, 2.617, 21.221], [4.138, 9.255, 23.045], [9.385, 1.504, 24.805], [8.014, 0.629, 15.536], [2.386, 8.135, 23.339], [4.121, 1.212, 20.694], [0.636, 0.219, 24.432], [1.843, 3.806, 16.04], [4.117, 6.515, 20.757], [9.036, 0.141, 20.293], [5.884, 9.563, 24.87], [4.045, 10.329, 19.18], [9.386, 4.315, 24.863], [4.14, 2.615, 19.246], [6.88, 1.38, 17.179], [7.151, 2.357, 18.955], [0.635, 6.411, 20.708], [5.886, 1.503, 24.804], [7.636, 4.003, 23.046], [5.882, 6.754, 24.811], [0.904, 5.103, 19.054], [4.618, 7.202, 16.574], [6.339, 4.589, 15.057], [2.41, 10.205, 16.389], [6.553, 10.13, 17.826], [6.743, 9.059, 13.196], [9.429, 3.915, 18.88], [6.007, 0.119, 20.728], [9.086, 1.423, 15.782], [10.199, 4.663, 16.229], [6.258, 5.749, 14.44], [5.107, 9.608, 14.575], [8.298, 8.62, 15.589], [4.704, 9.484, 12.364], [5.474, 9.421, 13.445], [4.013, 3.798, 14.248], [10.011, 7.83, 14.281], [4.339, 1.528, 11.874], [5.289, 5.953, 13.549], [7.042, 6.632, 14.708], [2.456, 0.578, 15.645], [10.104, 1.422, 15.152], [0.775, 4.227, 16.116]]}, "structure_after_r2SCAN": {"cell_angstrom": [10.5, 10.5, 30.0], "elements": "Si Si O O O Si O Si Si O O Si O O Si O O O O O O Si O O Si Si Si Si O O O Si O O O O Si O Si O O O O O Si O O O Si O O Si O Si O O Si O O O Si O Si O O O O O Si O Si O Hf O Hf O O O O O O O O O Hf Hf Hf Hf O O O O O O O Hf Hf Hf O O O O O Hf Hf O O O O Hf O Hf O O O Hf O Hf Hf O Hf O O Hf O O O O Hf Hf Hf O Hf O O O O O Hf O Hf O O O O C O C O O La O C O C O La O C O O O O O O O C", "tags": "11010011101110000100101101000010011000100000001101111100010111110011101111111111112121212122211211222122222122221212212212121221212111212111122211111111111111111111111", "positions_angstrom": [[1.57, 5.663, 11.481], [5.751, 7.534, 9.444], [6.332, 1.3, 5.13], [4.764, 4.149, 11.702], [5.314, 8.679, 8.337], [4.929, 1.329, 5.983], [2.412, 10.12, 11.27], [8.017, 2.712, 9.961], [0.843, 10.518, 11.294], [9.841, 3.925, 6.857], [6.582, 2.577, 10.679], [8.812, 10.388, 9.839], [0.866, 4.219, 11.396], [1.359, 10.039, 5.376], [8.41, 9.022, 7.324], [3.289, 8.158, 5.556], [5.456, 6.79, 6.353], [6.173, 2.56, 13.308], [3.045, 9.826, 7.569], [9.927, 9.384, 6.895], [4.534, 6.591, 9.936], [8.284, 3.799, 7.318], [10.414, 10.231, 9.976], [3.761, 6.636, 16.311], [10.483, 0.13, 6.021], [10.201, 8.006, 12.717], [7.74, 1.018, 5.904], [6.879, 6.454, 7.047], [4.402, 2.863, 6.063], [0.426, 1.409, 6.892], [9.231, 2.971, 10.97], [3.821, 6.833, 6.336], [3.861, 0.31, 5.293], [5.742, 2.427, 15.973], [9.031, 2.234, 16.685], [8.003, 7.577, 6.719], [0.567, 2.962, 7.283], [3.082, 6.84, 7.814], [0.31, 2.955, 10.562], [7.867, 2.301, 6.89], [8.279, 9.181, 8.916], [9.19, 0.723, 5.15], [6.716, 6.516, 8.667], [3.444, 5.372, 5.709], [4.472, 10.071, 8.342], [1.948, 3.514, 6.708], [4.396, 5.135, 18.99], [4.475, 10.491, 9.872], [2.856, 9.693, 5.939], [0.647, 6.906, 11.914], [8.369, 1.306, 9.223], [3.444, 5.833, 9.012], [6.392, 8.13, 10.779], [5.57, 3.265, 14.65], [8.104, 3.951, 8.91], [0.556, 2.949, 8.901], [3.469, 4.04, 6.659], [0.235, 9.543, 12.42], [7.447, 10.14, 6.686], [2.654, 9.326, 16.932], [5.482, 2.695, 11.838], [0.908, 1.642, 11.316], [4.131, 4.912, 12.986], [2.761, 5.615, 12.608], [3.98, 4.497, 8.164], [5.157, 0.792, 7.517], [2.167, 5.741, 9.971], [7.986, 10.241, 11.225], [3.924, 0.11, 11.363], [7.414, 4.981, 6.622], [7.482, 8.791, 11.739], [8.744, 7.848, 11.935], [7.898, 6.544, 20.487], [1.032, 7.797, 19.059], [7.888, 1.412, 20.629], [2.676, 5.333, 20.896], [6.122, 5.393, 20.913], [1.166, 2.53, 18.972], [2.656, 0.134, 20.867], [9.621, 2.587, 20.923], [9.67, 9.124, 17.182], [9.617, 5.433, 20.523], [2.651, 9.577, 24.678], [6.093, 7.918, 20.976], [2.649, 2.892, 23.152], [2.695, 3.915, 19.432], [6.148, 8.141, 23.158], [9.867, 8.99, 19.116], [4.399, 6.738, 22.672], [4.365, 7.861, 19.016], [9.65, 9.573, 24.683], [7.898, 9.26, 22.865], [2.648, 1.516, 24.625], [9.686, 7.892, 20.977], [7.873, 8.047, 19.07], [4.401, 0.227, 24.25], [2.66, 9.175, 19.437], [6.028, 4.025, 19.462], [2.649, 6.767, 24.628], [0.899, 9.26, 22.862], [0.902, 6.739, 22.671], [1.002, 10.305, 19.056], [0.899, 4.01, 22.86], [6.149, 2.893, 23.152], [7.9, 0.226, 24.251], [2.647, 4.325, 24.679], [7.897, 6.74, 22.672], [5.896, 7.401, 16.802], [4.398, 1.489, 22.668], [7.9, 5.476, 24.251], [0.902, 1.488, 22.667], [9.649, 2.892, 23.152], [7.599, 5.143, 18.861], [6.15, 4.321, 24.682], [6.151, 2.681, 21.039], [4.399, 5.476, 24.253], [7.9, 1.488, 22.668], [6.018, 9.092, 19.226], [0.9, 5.476, 24.25], [9.65, 6.763, 24.625], [0.89, 1.271, 20.466], [4.4, 4.011, 22.864], [2.696, 7.893, 21.03], [9.649, 8.142, 23.156], [2.664, 2.63, 21.027], [4.402, 9.263, 22.861], [9.649, 1.512, 24.621], [8.25, 0.68, 15.368], [2.65, 8.143, 23.155], [4.392, 1.237, 20.514], [0.9, 0.227, 24.248], [2.152, 4.183, 16.156], [4.379, 6.526, 20.576], [9.325, 0.157, 20.162], [6.149, 9.57, 24.686], [4.318, 10.352, 19.003], [9.65, 4.323, 24.68], [4.41, 2.63, 19.062], [7.117, 1.404, 17.02], [7.423, 2.357, 18.782], [0.9, 6.426, 20.527], [6.15, 1.511, 24.62], [7.9, 4.011, 22.862], [6.146, 6.762, 24.627], [1.161, 5.13, 18.878], [4.805, 7.028, 16.601], [6.462, 4.677, 14.852], [2.632, 10.322, 16.316], [6.787, 10.092, 17.54], [6.747, 9.155, 13.187], [9.686, 3.917, 18.732], [6.3, 0.137, 20.508], [9.294, 1.53, 15.571], [10.444, 4.902, 16.157], [6.338, 5.836, 14.236], [5.139, 9.743, 14.583], [8.302, 8.648, 15.699], [4.708, 9.588, 12.378], [5.494, 9.535, 13.454], [4.103, 3.846, 14.217], [9.956, 7.846, 14.258], [4.28, 1.611, 11.797], [5.26, 6.05, 13.47], [7.165, 6.704, 14.384], [2.622, 0.789, 15.691], [10.254, 1.639, 14.864], [1.057, 4.551, 16.152]]}, "run_times": ["melt and quench of 2 cells with the learned potential PET-MAD, 64 runs (167 atoms): 2,798 to 6,594 s each on 4 vCPUs (AMD EPYC, Intel Xeon).", "r²SCAN relaxation, 121 runs (167 atoms): 194 to 1,022 s each on 16 vCPUs (AMD EPYC, Intel Xeon).", "HSE06 single point, 4 runs (167 atoms): 457 to 934 s each on 16 vCPUs (AMD EPYC, Intel Xeon)."]}